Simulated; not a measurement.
{"material": "Al(111) on Ta-ended TaN(0001) (tungsten carbide structure)", "family": "metal films on ceramics with which they would react", "design": {"metal": "Al(111)", "substrate": "theta-TaN(0001):Ta"}, "interface": "Al(111) on Ta-ended TaN(0001) (tungsten carbide structure)", "metal_structure": "fcc", "model": "A clean film on a clean face, at 0 K. It is strained to a common cell with at least six of its atoms to a layer, and never to a smaller one or a multiple of that, even where the two lattices match, so it usually meets the face at many different sites. The work of adhesion is the work to part them, or twice the metal's surface energy if that is less. The contact angle follows from it by the Young–Dupré equation.", "method": "r²SCAN+rVV10 with PAW at 450 eV, in the DFT code. The learned potential PET-MAD searched for the face's reconstruction and the film's placing, and DFT relaxed the lowest that it found, with the ceramic's lower half held and the film's outer layers rigid. There is no dipole correction. Each material's crystal and surface energy, and an insulator's band edges, were calculated once beforehand, and aren't among this design's timed runs.", "check_against_measurements": {"summary": "This method failed its check. On 45 pairs that would react, changes in the work of adhesion were 1.3 J/m² from those of liquid drops, mostly read at second hand, where 0.45 was allowed and predicting none gives 0.94. Under half of the large changes had the right sign. The drops' works were divided by 0.78, for temperature. A real drop lies on the products of its reaction, while this film lies on the unreacted crystal. The angle was not scored, and the height and any barrier are unchecked.", "properties": {}}, "warnings": ["This face's ending names its highest atoms, or an ionic crystal's highest cation, which needn't make up its whole outer plane."], "work_of_adhesion_J_per_m2": 2.06, "work_to_part_J_per_m2": 4.4, "work_to_part_before_sides_relax_J_per_m2": 4.62, "work_to_part_by_PET_MAD_J_per_m2": 4.72, "given_back_as_sides_relax_J_per_m2": {"film": 0.19, "ceramic": 0.04}, "contact_angle_degrees": 0, "metal_surface_energy_J_per_m2": 1.03, "ceramic_surface_energy_mean_of_both_faces_J_per_m2": 4.51, "first_layer_above_highest_ceramic_atom_angstrom": 2.34, "first_layer_to_nearest_ceramic_atom": {"Al–Ta": {"least_angstrom": 2.62, "mean_angstrom": 2.7, "film_atoms": 13, "film_atoms_near_the_least": 13, "near_means_within_angstrom": 0.35}, "Al–N": {"least_angstrom": 3.78, "mean_angstrom": 3.91, "film_atoms": 13, "film_atoms_near_the_least": 13, "near_means_within_angstrom": 0.35}}, "in_the_top_angstrom_of_a_cell_of_the_bare_face": "1 Ta", "area_angstrom2": 89.2, "film_principal_strains": [-0.0021, -0.0021], "angle_as_laid_between_film_shortest_in_plane_bond_and_face_shortest_repeat_degrees": 16.1, "k_mesh": [3, 3, 1], "crystals": ["TaN is indexed in P-6m2, with a = 2.930 Å, c = 2.880 Å, as DFT relaxed it. It started from the Crystallography Open Database's entry 1538016, which PET-MAD relaxed first."], "structure_relaxed_by_PET_MAD": {"cell_angstrom": [[-0.0, 10.149, 0.0], [-8.79, 5.075, 0.0], [0.0, 0.0, 27.147]], "elements": ["Ta", "Ta", "Ta", "Ta", "Ta", "Ta", "Ta", "Ta", "Ta", "Ta", "Ta", "Ta", "N", "N", "N", "N", "N", "N", "N", "N", "N", "N", "N", "N", "Ta", "Ta", "Ta", "Ta", "Ta", "Ta", "Ta", "Ta", "Ta", "Ta", "Ta", "Ta", "N", "N", "N", "N", "N", "N", "N", "N", "N", "N", "N", "N", "Ta", "Ta", "Ta", "Ta", "Ta", "Ta", "Ta", "Ta", "Ta", "Ta", "Ta", "Ta", "N", "N", "N", "N", "N", "N", "N", "N", "N", "N", "N", "N", "Al", "Al", "Al", "Al", "Al", "Al", "Al", "Al", "Al", "Al", "Al", "Al", "Al", "Al", "Al", "Al", "Al", "Al", "Al", "Al", "Al", "Al", "Al", "Al", "Al", "Al", "Al", "Al", "Al", "Al", "Al", "Al", "Al", "Al", "Al", "Al", "Al", "Al", "Al", "Al", "Al", "Al", "Al", "Al", "Al", "Al", "Al", "Al", "Al", "Al", "Al", "Al"], "positions_angstrom": [[-7.361, 12.772, 12.386], [-5.828, 10.223, 12.454], [-2.993, 10.144, 12.376], [-7.293, 7.626, 12.378], [-4.398, 7.577, 12.378], [-1.523, 7.537, 12.382], [-5.887, 5.096, 12.379], [-2.883, 5.009, 12.452], [-8.698, 10.135, 12.382], [-4.368, 2.595, 12.378], [-1.428, 2.484, 12.378], [-8.869, 5.065, 12.455], [-1.453, 5.89, 10.942], [0.016, 3.376, 10.925], [-5.848, 8.474, 10.941], [-1.483, 10.981, 10.922], [-7.345, 5.923, 10.942], [-4.387, 5.903, 10.941], [-0.033, 8.463, 10.944], [-5.864, 13.551, 10.928], [-2.908, 3.375, 10.923], [-7.305, 11.021, 10.944], [-4.398, 11.018, 10.924], [-2.944, 8.447, 10.925], [-7.327, 12.693, 9.494], [-5.858, 10.154, 9.502], [-2.934, 10.149, 9.486], [-7.321, 7.612, 9.489], [-4.397, 7.609, 9.488], [-1.468, 7.609, 9.493], [-5.862, 5.08, 9.489], [-2.927, 5.072, 9.501], [0.006, 5.075, 9.492], [-4.394, 2.543, 9.487], [-1.462, 2.536, 9.486], [-0.005, 0.001, 9.502], [-1.465, 5.92, 8.089], [0.0, 3.383, 8.089], [-5.86, 8.458, 8.089], [-1.465, 0.846, 8.089], [-7.325, 5.92, 8.089], [-4.395, 5.92, 8.089], [0.0, 8.458, 8.089], [-5.86, 3.383, 8.089], [-2.93, 3.383, 8.089], [-7.325, 10.995, 8.089], [-4.395, 10.995, 8.089], [-2.93, 8.458, 8.089], [-7.324, 12.686, 6.539], [-5.86, 10.149, 6.539], [-2.93, 10.149, 6.539], [-7.324, 7.612, 6.539], [-4.395, 7.612, 6.539], [-1.465, 7.612, 6.539], [-5.86, 5.074, 6.539], [-2.93, 5.074, 6.539], [-8.789, 10.149, 6.539], [-4.394, 2.537, 6.539], [-1.465, 2.537, 6.539], [-8.789, 5.074, 6.539], [-1.464, 5.921, 5.5], [-8.789, 8.458, 5.5], [-5.859, 8.458, 5.5], [-1.464, 0.846, 5.5], [-7.324, 5.921, 5.5], [-4.394, 5.921, 5.5], [-8.789, 13.533, 5.5], [-5.859, 3.384, 5.5], [-2.929, 3.384, 5.5], [-7.324, 10.995, 5.5], [-4.394, 10.995, 5.5], [-2.929, 8.458, 5.5], [-5.862, 16.925, 14.624], [-7.081, 19.421, 14.638], [-7.15, 11.834, 14.812], [-9.612, 20.604, 14.803], [-7.409, 14.627, 14.641], [-9.572, 13.264, 14.793], [-3.092, 16.72, 14.638], [-8.652, 17.343, 14.631], [-10.62, 15.76, 14.699], [-4.094, 8.977, 14.632], [-11.259, 18.454, 14.698], [-4.478, 11.473, 14.701], [-4.829, 14.286, 14.634], [-4.295, 17.343, 16.998], [-4.977, 9.91, 17.037], [-5.623, 12.641, 17.001], [-7.689, 10.637, 17.092], [-6.278, 15.379, 17.0], [-8.276, 13.416, 17.087], [-10.387, 21.666, 17.088], [-6.987, 18.077, 17.002], [-8.998, 16.125, 17.037], [-11.038, 14.199, 16.996], [-9.686, 18.877, 16.997], [-2.924, 11.856, 17.051], [-3.584, 14.612, 17.034], [-2.697, 7.566, 19.344], [-3.373, 10.299, 19.344], [-4.049, 13.031, 19.344], [-6.077, 11.08, 19.344], [-4.725, 15.764, 19.344], [-6.753, 13.812, 19.344], [-8.782, 11.86, 19.344], [-5.401, 18.496, 19.344], [-7.429, 16.544, 19.344], [-9.458, 14.593, 19.344], [-8.105, 19.277, 19.344], [-10.134, 17.325, 19.344], [-10.81, 20.058, 19.344], [-5.852, 16.935, 21.647], [-6.528, 19.667, 21.647], [-7.204, 12.25, 21.647], [-9.232, 20.448, 21.647], [-7.88, 14.983, 21.647], [-9.908, 13.031, 21.647], [-3.147, 16.154, 21.647], [-8.556, 17.716, 21.647], [-10.585, 15.764, 21.647], [-3.823, 8.737, 21.647], [-11.261, 18.496, 21.647], [-4.5, 11.47, 21.647], [-5.176, 14.202, 21.647]]}, "structure_relaxed_by_DFT": {"cell_angstrom": [[-0.0, 10.149, 0.0], [-8.79, 5.075, 0.0], [0.0, 0.0, 27.147]], "elements": ["Ta", "Ta", "Ta", "Ta", "Ta", "Ta", "Ta", "Ta", "Ta", "Ta", "Ta", "Ta", "N", "N", "N", "N", "N", "N", "N", "N", "N", "N", "N", "N", "Ta", "Ta", "Ta", "Ta", "Ta", "Ta", "Ta", "Ta", "Ta", "Ta", "Ta", "Ta", "N", "N", "N", "N", "N", "N", "N", "N", "N", "N", "N", "N", "Ta", "Ta", "Ta", "Ta", "Ta", "Ta", "Ta", "Ta", "Ta", "Ta", "Ta", "Ta", "N", "N", "N", "N", "N", "N", "N", "N", "N", "N", "N", "N", "Al", "Al", "Al", "Al", "Al", "Al", "Al", "Al", "Al", "Al", "Al", "Al", "Al", "Al", "Al", "Al", "Al", "Al", "Al", "Al", "Al", "Al", "Al", "Al", "Al", "Al", "Al", "Al", "Al", "Al", "Al", "Al", "Al", "Al", "Al", "Al", "Al", "Al", "Al", "Al", "Al", "Al", "Al", "Al", "Al", "Al", "Al", "Al", "Al", "Al", "Al", "Al"], "positions_angstrom": [[-7.351, 12.768, 12.367], [-5.84, 10.22, 12.377], [-2.975, 10.145, 12.355], [-7.296, 7.616, 12.379], [-4.404, 7.587, 12.378], [-1.524, 7.548, 12.367], [-5.878, 5.098, 12.378], [-2.881, 5.024, 12.376], [-8.707, 10.128, 12.367], [-4.376, 2.581, 12.356], [-1.437, 2.5, 12.354], [-8.859, 5.055, 12.376], [-1.448, 5.894, 10.926], [0.014, 3.374, 10.922], [-5.855, 8.47, 10.932], [-1.482, 10.988, 10.908], [-7.338, 5.918, 10.932], [-4.386, 5.911, 10.932], [-0.032, 8.455, 10.926], [-5.86, 13.549, 10.923], [-2.915, 3.371, 10.908], [-7.311, 11.023, 10.926], [-4.392, 11.014, 10.908], [-2.944, 8.45, 10.922], [-7.327, 12.691, 9.49], [-5.859, 10.154, 9.49], [-2.934, 10.148, 9.482], [-7.322, 7.611, 9.492], [-4.396, 7.61, 9.492], [-1.468, 7.607, 9.49], [-5.86, 5.077, 9.492], [-2.926, 5.072, 9.49], [0.005, 5.075, 9.49], [-4.394, 2.542, 9.483], [-1.461, 2.535, 9.482], [-0.005, -0.002, 9.49], [-1.465, 5.92, 8.089], [0.0, 3.383, 8.089], [-5.86, 8.458, 8.089], [-1.465, 0.846, 8.089], [-7.325, 5.92, 8.089], [-4.395, 5.92, 8.089], [0.0, 8.458, 8.089], [-5.86, 3.383, 8.089], [-2.93, 3.383, 8.089], [-7.325, 10.995, 8.089], [-4.395, 10.995, 8.089], [-2.93, 8.458, 8.089], [-7.324, 12.686, 6.539], [-5.86, 10.149, 6.539], [-2.93, 10.149, 6.539], [-7.324, 7.612, 6.539], [-4.395, 7.612, 6.539], [-1.465, 7.612, 6.539], [-5.86, 5.074, 6.539], [-2.93, 5.074, 6.539], [-8.789, 10.149, 6.539], [-4.394, 2.537, 6.539], [-1.465, 2.537, 6.539], [-8.789, 5.074, 6.539], [-1.464, 5.921, 5.5], [-8.789, 8.458, 5.5], [-5.859, 8.458, 5.5], [-1.464, 0.846, 5.5], [-7.324, 5.921, 5.5], [-4.394, 5.921, 5.5], [-8.789, 13.533, 5.5], [-5.859, 3.384, 5.5], [-2.929, 3.384, 5.5], [-7.324, 10.995, 5.5], [-4.394, 10.995, 5.5], [-2.929, 8.458, 5.5], [-5.852, 16.926, 14.676], [-6.749, 19.45, 14.708], [-7.151, 11.866, 14.821], [-9.578, 20.595, 14.82], [-7.595, 14.901, 14.705], [-9.597, 13.252, 14.808], [-3.22, 16.427, 14.706], [-8.735, 17.778, 14.7], [-10.471, 15.851, 14.673], [-3.682, 8.836, 14.7], [-11.403, 18.539, 14.674], [-4.471, 11.306, 14.675], [-5.146, 14.011, 14.701], [-4.274, 17.314, 17.11], [-4.925, 9.864, 17.086], [-5.636, 12.59, 17.113], [-7.668, 10.648, 17.164], [-6.304, 15.371, 17.111], [-8.294, 13.42, 17.162], [-10.381, 21.64, 17.162], [-6.973, 18.099, 17.111], [-8.986, 16.187, 17.085], [-10.99, 14.206, 17.111], [-9.716, 18.91, 17.113], [-2.921, 11.852, 17.089], [-3.642, 14.582, 17.087], [-2.695, 7.56, 19.414], [-3.371, 10.292, 19.414], [-4.047, 13.024, 19.414], [-6.076, 11.073, 19.414], [-4.724, 15.757, 19.414], [-6.752, 13.805, 19.414], [-8.78, 11.853, 19.414], [-5.4, 18.49, 19.414], [-7.428, 16.538, 19.414], [-9.456, 14.586, 19.414], [-8.104, 19.27, 19.414], [-10.132, 17.318, 19.414], [-10.808, 20.051, 19.414], [-5.85, 16.928, 21.717], [-6.526, 19.66, 21.717], [-7.202, 12.244, 21.717], [-9.231, 20.441, 21.717], [-7.879, 14.976, 21.717], [-9.907, 13.024, 21.717], [-3.146, 16.147, 21.717], [-8.555, 17.709, 21.717], [-10.583, 15.757, 21.717], [-3.822, 8.731, 21.717], [-11.259, 18.489, 21.717], [-4.498, 11.463, 21.717], [-5.174, 14.196, 21.717]]}, "work_of_adhesion_is_capped": "The calculated work to part is larger than the metal's own work of cohesion, so the work of adhesion is the latter. The work to part is the interface's, and a margin of under about 0.1 J/m² doesn't settle which would break first.", "notes_on_the_results": {"warnings": ["By PET-MAD's energies of known phases, these two would react, by 0.35 eV an atom. This is their contact before any new phase has grown."]}, "run_times": ["search of a film's placings with PET-MAD (124 atoms): 85 s on 16 vCPUs (Intel Xeon).", "r²SCAN+rVV10 relaxation of a slab, 5 runs (52 to 124 atoms): 58 to 674 s each on 16 vCPUs (Intel Xeon)."]}